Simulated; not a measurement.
{"formula": "Sr2GaSn3", "space_group": "Pmm2", "property": "orbital make-up of the electronic states", "method": {"name": "r²SCAN, with Löwdin's projections of the states", "program": "our DFT code", "known_error": "In our tests on 61 crystals, our DFT code and VASP agreed within 0.05 eV on a centre and 1 point on a share nine times in ten, but another choice of orbitals often changes a share by 10 to 60% of itself, and typically moves a centre by 0.1 eV, or by 0.3 for an early metal's d and 0.7 for a metal's p."}, "notes": ["Our DFT code projects the states on free atoms' orbitals, made orthogonal by Löwdin's method, and our own script averages over energy, so counts and shares are approximate.", "A shell's centre is the mean energy of the middle 80% of its filled states, over all its element's atoms, and its marks are the means around their 10% and 90% points. Its count includes its share of the bonds, so a formally empty shell has one too.", "Energies are from the Fermi level, and states are counted down to −17 eV. A shell may have gaps between its marks, so its centre is a mean and needn't be a level. Weight in a distant band can pull a mark far out, and the centre too.", "Densities of states are of both spins, and are converged to about 5%, except beside narrow peaks and in dips. Those at the Fermi level are averaged over about 0.1 eV, so beside a steep edge they take in its tail.", "The rest of the states lies in shells that aren't named, such as most elements' outer s, or in no orbital, as between the atoms. Most metals' empty p shells aren't projected on, so their neighbours' counts and shares take in part of that weight.", "The empty d shell of Sr is projected on for the shares, and not for the counts.", "The d shell of Sr is wide enough to take in part of the neighbours' states, so its weight at the Fermi level can be too high.", "These states are calculated without spin–orbit coupling, which would split Sn 5p."], "values": {"filled_shells": {"Ga 4s": {"electrons_per_atom": 1.3, "centre_eV": -6.66, "lower_mark_eV": -9.3, "upper_mark_eV": -2.2}, "Ga 4p": {"electrons_per_atom": 2.5, "centre_eV": -2.78, "lower_mark_eV": -7.6, "upper_mark_eV": -0.5}, "Sn 5s": {"electrons_per_atom": 1.5, "centre_eV": -7.42, "lower_mark_eV": -9.5, "upper_mark_eV": -2.5}, "Sn 5p": {"electrons_per_atom": 3.1, "centre_eV": -2.47, "lower_mark_eV": -6.5, "upper_mark_eV": -0.6}}, "states_at_the_fermi_level_per_eV_per_atom": 0.37, "mean_states_per_eV_per_atom_in_ranges_from_the_fermi_level": {"−1.5 to 0 eV": 0.52, "−0.3 to 0 eV": 0.44, "0 to 0.3 eV": 0.37, "0 to 1.5 eV": 0.43}, "shares_at_the_fermi_level_percent": {"Sn 5p": 40, "Sr 4d": 27, "Ga 4p": 13, "Sn 5s": 11, "Ga 4s": 4, "the rest": 5}, "states_at_the_fermi_level_per_eV_per_atom_of_its_element": {"Sr 4d": 0.3, "Ga 4s": 0.084, "Ga 4p": 0.29, "Sn 5s": 0.082, "Sn 5p": 0.3}}, "structure": {"cell": {"a": 4.493, "b": 4.718, "c": 8.879}, "sites": [["Sr", "1a", 0, 0, 0], ["Sr", "1c", 0.5, 0, 0.4913], ["Ga", "1b", 0, 0.5, 0.334], ["Sn", "1b", 0, 0.5, 0.6368], ["Sn", "1d", 0.5, 0.5, 0.1775], ["Sn", "1d", 0.5, 0.5, 0.8347]], "relaxed_in": "r²SCAN", "starting_structure": "a calculated one from the Alexandria database"}, "ground_state": {"method": "r²SCAN", "program": "our DFT code", "energy_above_hull_meV_per_atom": 111, "magnetic_order": "none"}, "notes_on_the_results": {"notes": ["Within 1.5 eV of the Fermi level the density of states, per eV and atom and averaged over about 0.1 eV, is highest (0.64) at −0.40 eV. Within 1.5 eV of the Fermi level it is lowest (0.37) at +0.10 eV."]}, "run_times": {"this_property": ["Our DFT code, r²SCAN single point with density of states, 2 runs (6 atoms, 256 k-points, 1,680-point k-mesh for the density of states): 18 s each on 16 vCPUs (AMD EPYC).", "Of these, the runs added for the analysis of the shells (methods run: r²SCAN) used 4.8 vCPU-minutes.", "Of these, the runs added for the analysis of the Fermi level (methods run: r²SCAN) used 4.8 vCPU-minutes.", "A calculation may also rest on runs that weren't added for it."]}}